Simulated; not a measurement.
{"formula": "Y6AlSe3S2", "space_group": "C2/m", "property": "electric field gradients and quadrupole couplings", "method": {"name": "r²SCAN", "program": "dft", "known_error": "In our tests on 74 crystals, 83 quadrupole couplings of various elements lay typically 10% from the measured ones, and within 25% four times in five, though small ones can be far off."}, "notes": ["The gradients are for atoms at rest. Vzz is the tensor's principal value of largest size. A coupling is the size of eQVzz/h, for the isotope's tabulated quadrupole moment Q (Stone, IAEA, INDC(NDS)-0833, 2021). A site's number counts its element's sites in the structure's order."], "caution": "Some of these results are doubtful; see the notes after them.", "structure": {"cell": {"a": 17.838, "b": 3.969, "c": 8.264, "beta": 104.25}, "sites": [["Y", "4i", 0.1642, 0, 0.0934], ["Y", "4i", 0.1707, 0, 0.5713], ["Y", "4i", 0.4966, 0, 0.7488], ["Al", "2a", 0, 0, 0], ["Se", "2c", 0, 0, 0.5], ["Se", "4i", 0.3315, 0, 0.1711], ["S", "4i", 0.3306, 0, 0.663]], "relaxed_in": "r²SCAN", "starting_structure": "a calculated one from the Alexandria database"}, "values": {"sites": {"Y1": {"Vzz_1e21_V_per_m2": -6.13, "asymmetry": 0.22}, "Y2": {"Vzz_1e21_V_per_m2": 0.77, "asymmetry": 0.75}, "Y3": {"Vzz_1e21_V_per_m2": 6.53, "asymmetry": 0.13}, "Al": {"Vzz_1e21_V_per_m2": 2.46, "asymmetry": 0.23, "Vzz_axis": "along b", "isotope": "27Al", "quadrupole_coupling_size_MHz": 8.71, "highest_NQR_line_MHz": 2.59}, "Se1": {"Vzz_1e21_V_per_m2": -3.88, "asymmetry": 0.82}, "Se2": {"Vzz_1e21_V_per_m2": 2.0, "asymmetry": 0.61}, "S": {"Vzz_1e21_V_per_m2": 0.59, "asymmetry": 0.42, "isotope": "33S", "quadrupole_coupling_size_MHz": 0.996, "highest_NQR_line_MHz": 0.513}}}, "ground_state": {"method": "r²SCAN", "program": "dft", "energy_above_hull_meV_per_atom": 46, "magnetic_order": "none"}, "notes_on_the_results": {"notes": ["By Löwdin's projections, Al's p orbital along the axis of Vzz holds 0.78 electrons, and the two across it 0.94 each on average. These counts move charge from anions to cations, so they compare only between sites with like neighbours, and to about 0.03 electron. In our tests an imbalance of under 0.2 electron followed the gradient poorly.", "At Y1, Y2, Y3, Se1, Se2 and S, a coarser mesh of k-points may change the gradient by up to a quarter, or by 0.04 × 10²¹ V/m² where it is small.", "Where the asymmetry is near 1, Vzz's sign and axis say little."]}, "run_times": {"this_property": ["r²SCAN single point with electric field gradients, 2 runs (12 atoms): 15 s (405 k-points) and 21 s (756 k-points) on 16 vCPUs (AMD EPYC).", "r²SCAN single point (12 atoms, 405 k-points): 19 s on 16 vCPUs (AMD EPYC).", "Together these used 15 vCPU-minutes."]}}